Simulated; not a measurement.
{"formula": "HfNiRuAl", "space_group": "F-43m", "property": "plasma frequency and Fermi velocity", "method": {"name": "r²SCAN", "program": "The DFT code and BoltzTraP2 26.3.1", "known_error": "In our tests on 28 metals, its plasma frequencies missed the measured ones by 13% in the median and were mostly too high, most of all in the magnets Fe and FeSn, at 1.7 and 2.6 times the measured."}, "notes": ["BoltzTraP2 interpolated the bands from 120 irreducible k-points. The sums over the Fermi surface are at 300 K, without spin–orbit coupling. The plasma frequency is Drude's, unscreened. All electrons are taken to have one mean free path λ, which isn't calculated. Correlations that make electrons heavier are left out.", "These are the figures of the magnetic order that is given, and can change much with that order."], "caution": "The crystal's structure or ground state is in some doubt; see the notes after the results.", "values": {"plasma_frequency_eV": 4.44, "rms_fermi_velocity_1e5_m_per_s": 4.39, "resistivity_times_mean_free_path_1e-16_ohm_m2": 11.8, "spin_polarisation_of_current_percent": 31}, "structure": {"cell": {"a": 6.156}, "sites": [["Hf", "4a", 0, 0, 0], ["Ni", "4c", 0.25, 0.25, 0.25], ["Ru", "4d", 0.75, 0.75, 0.75], ["Al", "4b", 0.5, 0.5, 0.5]], "relaxed_in": "r²SCAN", "starting_structure": "a calculated one from the Alexandria database"}, "ground_state": {"method": "r²SCAN", "program": "dft", "energy_above_hull_meV_per_atom": 83, "magnetic_order": "ferromagnetic"}, "notes_on_the_results": {"notes": ["The mean plasma frequency is 3.60 eV for the majority spin and 2.61 eV for the minority spin, which add in squares. In these sums the two spins have 0.23 and 0.34 states per eV and atom, with root-mean-square velocities of 5.59 and 3.34 × 10⁵ m/s. With one relaxation time, the current's spin polarisation is 31%, in favour of the majority spin.", "The remaining notes are on the crystal's structure and ground state.", "DFT often gives a metal weak moments that the real one lacks, so this one's may not be real."]}, "run_times": {"this_property": ["r²SCAN single point with band energies, 3 runs (4 atoms, 15×15×15 k-mesh, spin-polarised): from 19 s (bands at 56 k-points) to 42 s (bands at 120 k-points) on 4 vCPUs, summing to 91 s.", "BoltzTraP2, band interpolation and Boltzmann transport, 2 runs (4 atoms, 8 bands): 11 s (120 irreducible k-points) and 13 s (56 irreducible k-points) on 4 vCPUs.", "Together these used 7.7 vCPU-minutes."]}}